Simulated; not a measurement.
{"fragment": "COOH", "formula": "CHO2", "covered_by": "CH2CHCH2*, 3 in the cell, or 2.8 a nm²", "face": "Rh(211)", "about": "Part of a network of reactions for the thermal atomic layer deposition of Rh on itself. The slab was cut from the crystal at rev-vdW-DF2's lattice (a = 3.811 Å), and is 8.4 Å thick, with its lowest 50% of atoms held. It has (111) terraces three atoms wide, between (100) steps. In rev-vdW-DF2's tests of this slab with Cl, CO and an adatom, a finer k-mesh than the energies' moved an energy of adsorption by up to 0.02 eV (1.3%), a wider cell (where the site was the same) by 0.006 eV (0.4%), and more held layers by 0.03 eV (1.7%), where the percentages are of those energies' mean size. The clean slab has no moment in rev-vdW-DF2, but r²SCAN+rVV10 has a magnetic state that is 2 meV an atom lower, which isn't used.", "method": "Plane-wave PAW DFT in our DFT code. rev-vdW-DF2 made the structures and vibrations, from starts that learned potentials proposed, and r²SCAN+rVV10, optB88-vdW and RPBE are single points on those structures. optB88-vdW is close kin to rev-vdW-DF2, so their agreement shows little. RPBE has no dispersion, so it binds large fragments too weakly, to the slab and to each other. A star marks what is adsorbed. Energies are electronic, with no zero-point energy unless they say so. PET-MAD ran with D3 dispersion. The slab is Rh72, with its lowest 36 atoms held, in a cell of 1.07 nm² by 25 Å, with a dipole correction. Its k-mesh is 2×2 shifted for structures and 3×3 for energies, which are extrapolated from a Gaussian smearing of 0.2 eV. Each energy had a search for lower electronic states. rev-vdW-DF2's also tested for a magnet, and the other methods have spin only where it found one. In a bond or a structure the slab's atoms are marked (s) and the layer's (l), and z is from the slab's highest atom under the layer alone. Atoms count as bonded within 1.22 times the sum of their covalent radii plus 0.1 Å, and hollows of different stacking aren't told apart. Wavenumbers are with the slab held still, so by the reduced mass the stretch of a bond to one of its atoms is too low, by up to about half where that atom is much the lighter. The layer is held still too, so the stretch of a heavy atom's bond to one of its light atoms can be several times too low. The layer's copies are spectators, and whatever the equation names is added to them. Every structure has that same count, which stay whole on the slab but are arranged anew, and its energy is taken against the layer alone, as its own search arranged it, which needn't be the lowest way. What is added can squeeze the spectators into the rest of a small cell, which can cost more than on a wide face at this coverage. Only a metal atom that is added, bare or in a complex, may bond to spectators, and not if one of its ligands is their like. Any other bond to one counts as another species, and so as another step. Whether such a layer would form, or last at a process's temperature, isn't tested here.", "the_layer_alone_in_rev-vdW-DF2": {"copies_by_their_bonds": {"C to 1 Rh (×3)": 3}}, "known_errors": ["Against 9 binding energies of H, O and small molecules on Ru, Rh and Ir, derived from measurements, the mean absolute error was 0.33 eV (29% of the mean size) in rev-vdW-DF2, 0.49 (43%) in r²SCAN+rVV10, 0.33 (29%) in optB88-vdW and 0.29 (25%) in RPBE. In rev-vdW-DF2, all of them were too strong. RPBE's error is mostly that of NH₃ and two alkanes, which it binds too weakly or not at all. In rev-vdW-DF2, 7 differences between them of over 0.2 eV (0.61 on average) were 25% off, and 100% had the right sign. So rev-vdW-DF2 missed our pass mark (0.2 eV and 25%, with differences under 50% off and 85% right in sign). Trends between faces are barely tested. No measured case had a halogen, a precursor or a large ligand, or was on Mo or a compound.", "That check is of clean faces. Among spectators only two values were checked, water's binding among O on Ru and CO's barrier to burning among O on Rh (with 0.44 of a layer, against the measured 0.5), and the mean absolute error was 0.18 eV (20% of the mean size) in rev-vdW-DF2, 0.33 (37%) in r²SCAN+rVV10, 0.18 (21%) in optB88-vdW and 0.27 (30%) in RPBE. These are too few for a pass.", "A lower arrangement may exist. A fragment that is no step's reactant has seldom had such a start.", "Of 161 random states and tops on covered faces, a search twice as long from another seed found one lower by over 0.1 eV for 29 (18%), by 1.12 eV at most, and only a higher one for 25. It found one for 1 of the 2 that had none.", "In 14 random cases with no spin in the narrower cells, VASP's r²SCAN+rVV10 gave the saddles' heights over their two ends within 0.008 eV of this program's on average (1.0% of their mean size), and 0.04 eV at worst."], "search": "The learned potential PET-MAD relaxed 68 starts, and then 32 changes to the lowest. Some were set aside, as it bonded to a spectator (4 starts); a spectator broke up (3 starts); it broke up (2 starts). Another learned potential relaxed the lowest again. DFT relaxed 5 of the proposed structures.", "reaction": "2 H2O(g) + CH4(g) → COOH* + 3.5 H2(g)", "its_energy_eV": {"covered": {"rev-vdW-DF2": 1.17, "r²SCAN+rVV10": 1.24, "optB88-vdW": 1.05, "RPBE": 2.23, "range": "1.18 eV, 83% of their mean size (0.19 eV without RPBE)", "signs": "agree"}, "clean": {"rev-vdW-DF2": 0.97, "r²SCAN+rVV10": 1.05, "optB88-vdW": 0.89, "RPBE": 1.69}}, "rise_from_the_clean_face_eV": {"rev-vdW-DF2": 0.2, "r²SCAN+rVV10": 0.18, "optB88-vdW": 0.16, "RPBE": 0.54, "range": "0.38 eV, 141% of their mean size (0.04 eV without RPBE)", "signs": "agree"}, "in_rev-vdW-DF2": {"bonded": "O to 1 Rh; C to 1 Rh", "bonded_on_the_clean_face": "O to 1 Rh; C to 1 Rh", "bonds_to_the_slab_Å": {"O1–Rh(s)": [2.25], "C2–Rh(s)": [1.96]}, "own_bonds_Å": {"O1–C2": 1.25, "C2–O3": 1.35, "O3–H4": 0.98}, "bader_charge_e": -0.33, "bader_charges_e": {"O1": -1.09, "C2": 1.28, "O3": -1.08, "H4": 0.56}, "work_function_eV": {"the_layer_alone": 4.25, "with_it": 4.44}, "wavenumbers_cm-1": "92 115 147 265 319 497 603 683 1081 1218 1476 3449", "to_the_nearest_spectators_Å": ["O3–H(l) 2.60", "O3–H(l) 2.61", "O3–H(l) 2.77"], "structure_Å": "O1 0.00 0.00 1.30; C2 0.97 -0.74 1.05; O3 1.43 -1.53 2.06; H4 2.17 -2.04 1.66; Rh(s) -0.22 0.94 -0.72; Rh(s) 1.85 -0.76 -0.71; H(l) -1.02 -2.40 2.20; H(l) 1.21 -4.12 2.23; H(l) 3.38 0.37 2.57"}, "run_times": ["a search for a fragment's layers with the learned potential PET-MAD (152 atoms): 5,100 s on 16 vCPUs (AMD EPYC).", "anneals by molecular dynamics, and relaxations with a learned potential, and not DFT (96 atoms): 37 s on one shared H100.", "relaxations with a learned potential, and not DFT, 2 runs (96 to 100 atoms): 2 to 3 s each on one shared H100.", "rev-vdW-DF2 relaxation of a slab in our DFT code, 9 runs (96 to 100 atoms): 150 to 557 s each on 16 vCPUs (AMD EPYC).", "rev-vdW-DF2 single point on a slab in our DFT code, with a search for lower electronic states, 4 runs (96 to 100 atoms): 27 to 763 s each on 16 vCPUs (AMD EPYC, Intel Xeon).", "a search for a fragment's poses with the learned potential PET-MAD (76 atoms): 368 s on 16 vCPUs (AMD EPYC).", "a search for a fragment's poses among spectators with the learned potential PET-MAD (100 atoms): 475 s on 16 vCPUs (AMD EPYC).", "r²SCAN+rVV10 single point on a slab in our DFT code, with a search for lower electronic states, 2 runs (96 to 100 atoms): 517 to 553 s each on 16 vCPUs (Intel Xeon).", "optB88-vdW single point on a slab in our DFT code, with a search for lower electronic states, 2 runs (96 to 100 atoms): 101 to 161 s each on 16 vCPUs (Intel Xeon).", "RPBE single point on a slab in our DFT code, with a search for lower electronic states, 2 runs (96 to 100 atoms): 63 to 71 s each on 16 vCPUs (Intel Xeon).", "rev-vdW-DF2 force constants of an adsorbate by finite differences in our DFT code (100 atoms): 659 s on 16 vCPUs (Intel Xeon)."]}